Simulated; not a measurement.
{"formula": "Ag2PF6", "space_group": "C2/c", "property": "orbital make-up of the electronic states", "method": {"name": "r²SCAN, with Löwdin's projections of the states", "program": "our DFT code", "known_error": "In our tests on 61 crystals, our DFT code and VASP agreed within 0.05 eV on a centre and 1 point on a share nine times in ten, but another choice of orbitals often changes a share by 10 to 60% of itself, and typically moves a centre by 0.1 eV, or by 0.3 for an early metal's d and 0.7 for a metal's p."}, "notes": ["Our DFT code projects the states on free atoms' orbitals, made orthogonal by Löwdin's method, and our own script averages over energy, so counts and shares are approximate.", "A shell's centre is the mean energy of the middle 80% of its filled states, over all its element's atoms, and its marks are the means around their 10% and 90% points. Its count includes its share of the bonds, so a formally empty shell has one too.", "What a shell has below the lowest energy that is counted, as in the 2s bands of N, O and F, is left out, so its count can be short.", "Energies are from the Fermi level, and states are counted down to −12 eV. A shell may have gaps between its marks, so its centre is a mean and needn't be a level. Weight in a distant band can pull a mark far out, and the centre too.", "Densities of states are of both spins, and are converged to about 5%, except beside narrow peaks and in dips. Those at the Fermi level are averaged over about 0.1 eV, so beside a steep edge they take in its tail.", "The remaining notes are on the crystal's structure and ground state.", "r²SCAN puts Cu's and Ag's filled d levels too high, so such a compound's gap is typically 1 to 2 eV too narrow, and can close."], "caution": "Some of these results are doubtful; see the notes after them.", "values": {"filled_shells": {"Ag 4d": {"electrons_per_atom": 9.9, "centre_eV": -3.21, "lower_mark_eV": -4.5, "upper_mark_eV": -2.3}, "P 3p": {"electrons_per_atom": 0.8, "centre_eV": -8.95, "lower_mark_eV": -9.1, "upper_mark_eV": -8.2}, "F 2p": {"electrons_per_atom": 5.5, "centre_eV": -5.81, "lower_mark_eV": -9.0, "upper_mark_eV": -3.8}}, "states_at_the_fermi_level_per_eV_per_atom": 0.012, "mean_states_per_eV_per_atom_in_ranges_from_the_fermi_level": {"−1.5 to 0 eV": 0.032, "−0.3 to 0 eV": 0.012, "0 to 0.3 eV": 0.011, "0 to 1.5 eV": 0.021}, "shares_at_the_fermi_level_percent": {"Ag 4d": 14, "F 2p": 5, "the rest": 81}, "states_at_the_fermi_level_per_eV_per_atom_of_its_element": {"Ag 4d": 0.008, "P 3p": 0.0, "F 2p": 0.001}}, "structure": {"cell": {"a": 8.18, "b": 13.749, "c": 4.376, "beta": 99.16}, "sites": [["Ag", "8f", 0.1183, 0.0686, 0.0396], ["P", "4e", 0, 0.6678, 0.25], ["F", "8f", 0.079, 0.2484, 0.9879], ["F", "8f", 0.0839, 0.4148, 0.9888], ["F", "8f", 0.1648, 0.334, 0.5901]], "relaxed_in": "r²SCAN", "starting_structure": "a calculated one from the Alexandria database"}, "ground_state": {"method": "r²SCAN", "program": "our DFT code", "energy_above_hull_meV_per_atom": 38, "magnetic_order": "none"}, "notes_on_the_results": {"notes": ["Within 1.5 eV of the Fermi level the density of states, per eV and atom and averaged over about 0.1 eV, is highest (0.05) at −0.35 eV. Unaveraged, it is under 0.002, as in a gap or a very light band, from about −0.23 to +0.23 eV.", "The rest of the states lies in shells that aren't named, such as most elements' outer s, or in no orbital, as between the atoms. At the Fermi level it is so large that the named shells are a poor description. Most metals' empty p shells aren't projected on, so their neighbours' counts and shares take in part of that weight."]}, "run_times": {"this_property": ["Our DFT code, r²SCAN single point with density of states (18 atoms, 175 k-points, 1,500-point k-mesh for the density of states): 53 s on 16 vCPUs (AMD EPYC)."]}}